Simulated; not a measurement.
{"formula": "CoO", "space_group": "P6_3mc", "property": "relaxed structure and formation energy", "method": {"name": "r²SCAN+U (U = 2.3 eV on Co)", "program": "dft", "known_error": "On oxides and halides with a U in our tests, it missed measured formation enthalpies by 0.03 eV per atom and volumes by 1% on average. Its competing phases and elements may have used any of our builds. Put on one zero, their energies agreed within 0.13 meV per atom in nine of ten, but about one magnetic run in fifty ended in another state."}, "notes": ["A learned potential took the relaxation's first steps, and DFT finished it. No distortion of lower symmetry was looked for, except any that an order of spins or orbitals brings, so the crystal may be unstable against one.", "The hull is built from a list of measured and predicted phases of these elements, in the same method. Most of those were relaxed by a learned potential and then loosely by DFT, which in a few left the potential's cell as it was.", "The energies of the metals with a U, and of O₂, F₂ and Cl₂, each have a shift that is fitted to measured formation enthalpies.", "The formation energy is relative to Co's fitted energy and O₂'s fitted energy.", "A non-collinear magnetic order, of which none was calculated, may be lower.", "Its gap is called direct or indirect in the zone of the magnetic cell, which is 4 times as large as the crystal's primitive cell and folds its bands.", "In our tests on oxides, the gap in r²SCAN with a U missed measured ones by 0.5 eV on average, and was about as often too wide as too narrow.", "r²SCAN+U can choose the wrong magnetic order, or give one to a crystal that really has none."], "caution": "Some of these results are doubtful; see the notes after them.", "values": {"formation_energy_eV_per_atom": -1.233, "energy_above_hull_meV_per_atom": 0, "band_gap_eV": 1.33, "gap_is_direct": true, "least_direct_gap_eV": 1.33, "density_g_per_cm3": 5.21, "volume_Å3_per_atom": 11.94, "magnetic_order": "antiferromagnetic", "kind_of_order_is_decided_in_this_method": true, "net_moment_μB_per_formula_unit": 0.0, "dimensions_of_bonding": 3, "is_polar": true, "nearest_neighbours_Å": {"Co–O": 1.98}, "neighbours": {"Co": "4 O (3 at 1.98 and 1 at 1.99 Å) [CoO₄ tetrahedron]", "O": "4 Co (3 at 1.98 and 1 at 1.99 Å)"}, "shortest_distances_of_other_pairs_Å": {"Co–Co": 3.22}, "lowest_mixture_of_other_formulas": [{"formula": "Co17O18", "space_group": "P-1", "share_of_atoms": 0.972, "formation_energy_eV_per_atom": -1.195, "structure_is_by_analogy": true}, {"formula": "Co", "share_of_atoms": 0.028}], "energy_above_that_mixture_meV_per_atom": -72}, "measured": ["Measured on CoO (Fm-3m): density 6.438 g/cm³ (298 K).", "Measured on CoO (cubic, Fm-3m): density 6.45 g/cm³ (298 K).", "Measured on CoO (cubic, Fm-3m): formation enthalpy -239.3 kJ/mol (298 K).", "Measured on CoO (cubic, Fm-3m): formation enthalpy -237.9 kJ/mol (298.15 K).", "Measured on CoO (cubic, Fm-3m): formation enthalpy -239.3 kJ/mol, or -1.24 eV/atom (298 K).", "Measured on CoO (Fm-3m): volume 9.65 Å³/atom (diffraction).", "Measured on CoO (Fm-3m): volume 9.71 Å³/atom (diffraction)."], "structure": {"cell": {"a": 3.246, "c": 5.233}, "sites": [["Co", "2b", "1/3", "2/3", 0], ["O", "2b", "1/3", "2/3", 0.3799]], "relaxed_in": "r²SCAN+U (U = 2.3 eV on Co)", "before_relaxation": {"source": "a calculated one from the Materials Project", "space_group": "P6_3mc", "cell": {"a": 3.198, "c": 5.229}, "sites": [["Co", "2b", "1/3", "2/3", 0], ["O", "2b", "1/3", "2/3", 0.3682]]}}, "notes_on_the_results": {"notes": ["Through its 4 O, Co shares corners with 12 Co (Co–O–Co 109 to 110°).", "Another structure of this formula, a measured one (COD 1533087) in space group Fm-3m, lies 4 meV per atom above the crystal, which counts as a tie, and its volume is about 18% smaller.", "The relaxed crystal is itself among the listed phases, one from the Materials Project, and the Materials Project or the COD lists a sample in its space group.", "The lowest calculated mixture of competing phases rests on the fitted energy of Co, with which that metal's compounds are usually off by 0.1 eV for each of its atoms, and seldom by over 0.3. Alloys and other metal-rich compounds of Co are left out in r²SCAN+U, and one of them might lower the mixture.", "Occupations of the d shells' natural orbitals, out of 1 for each spin, with U = 2.3 eV on Co: Co, majority 1.00 × 2, 0.99 × 3 and minority 0.99 × 2, 0.11 × 3.", "The electrons with a U may settle in several states, and this is the lowest that a search found in this cell."]}, "run_times": {"relaxation_and_ground_state": ["r²SCAN+U single point, 18 runs: from 4 s (4 atoms, 245 k-points, spin-polarised) to 24 s (8 atoms, 576 k-points, spin-polarised) on 4 vCPUs (AMD EPYC), summing to 3.2 min.", "r²SCAN+U single point, 5 runs (spin-polarised): from 12 s (8 atoms, 576 k-points) to 26 s (16 atoms, 288 k-points) on 16 vCPUs (AMD EPYC), summing to 86 s.", "r²SCAN+U search for the lowest filling of the orbitals, 2 runs (spin-polarised, light settings): 9 s (4 atoms, 75 k-points) and 24 s (16 atoms, 3×3×3 k-mesh) on 4 vCPUs (AMD EPYC).", "r²SCAN+U relaxation, 3 runs (spin-polarised): from 12 s (4 atoms, 486 k-points, 5 steps) to 14 s (8 atoms, 90 k-points, 6 steps) on 4 vCPUs (AMD EPYC), summing to 39 s.", "r²SCAN+U relaxation, 2 runs (spin-polarised): 7 s (8 atoms, 96 k-points, 5 steps) and 14 s (16 atoms, 48 k-points, 6 steps) on 16 vCPUs (AMD EPYC).", "r²SCAN+U single point with band energies, 2 runs (16 atoms, 288 k-points, spin-polarised): 20 s (bands at 4 k-points) and 25 s (bands at 63 k-points) on 16 vCPUs (AMD EPYC).", "Together these used 58 vCPU-minutes."]}}